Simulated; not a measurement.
{"formula": "Cu2HgGeTe2Se2", "space_group": "C2", "property": "Seebeck coefficient against doping and temperature", "of": {"carriers": "electrons"}, "method": {"name": "Boltzmann equation at a constant relaxation time, on r²SCAN's bands with spin–orbit coupling and without rVV10", "program": "The DFT code and BoltzTraP2 26.3.1", "known_error": "In our tests on six undoped semimetals at 300 K, it had the wrong sign in four, and missed the measured coefficients by 9 to 177 μV/K. In later tests with the DFT code on ScAs and WSi₂, whose bands overlap by over 1 eV, it had the right signs, and missed their small coefficients by up to 7 μV/K. In our tests on 18 doped crystals with gaps under 1 eV in r²SCAN, it missed 76 measured coefficients by 24 μV/K in the median, and nine in ten by under 100."}, "notes": ["BoltzTraP2 interpolated the bands from 577 k-points that symmetry leaves distinct, and misses further points near the edges by about 3 meV.", "Each mass is that of one parabolic band with as many electrons and the same conductivity or Seebeck coefficient. Those are of the electrons alone, and count the undoped crystal's own among them.", "The values without an axis are for grains of all orientations side by side. In so low a symmetry the axes are the conductivity's principal ones, which are found anew at each doping and temperature.", "While one sign of carrier conducts, the coefficient depends on how the relaxation time changes with energy, and not on its length. The second set of values has scattering in proportion to the density of states, which in doped crystals missed measurements by more, nearly always falling short, and sometimes had the wrong sign. Among undoped semimetals it had the measured sign in CoSi, NbP, NbAs, TaAs and ScAs, but on r²SCAN's bands not in Fe₂VAl.", "Doping only moves the Fermi level in the static crystal's bands, which is crude at 10²¹ per cm³. Phonon drag and polarons are left out, and whether the crystal can be so doped or so heated isn't calculated.", "The remaining notes are on the crystal's structure and ground state.", "r²SCAN+rVV10 puts Cu's and Ag's filled d levels too high, so such a compound's gap is typically 0.6 to 1.1 eV too narrow, and can close."], "caution": "Some of these results are doubtful; see the notes after them.", "values": {"net_doping_per_cm3": [1e+18, 1e+19, 1e+20, 1e+21], "seebeck_coefficient_microvolt_per_K": {"300 K": [-65, -102, -51, null], "600 K": [-69, -89, -95, null], "900 K": [-63, -74, -113, null]}, "seebeck_coefficient_with_scattering_by_density_of_states_microvolt_per_K": {"300 K": [-91, -82, -17, null], "600 K": [-93, -90, -40, null], "900 K": [-87, -85, -57, null]}, "seebeck_coefficient_by_axis_microvolt_per_K": {"best conducting": {"300 K": [-38, -113, -51, null], "600 K": [-59, -95, -97, null], "900 K": [-68, -78, -121, null]}, "second": {"300 K": [-81, -110, -51, null], "600 K": [-77, -96, -95, null], "900 K": [-70, -86, -114, null]}, "third": {"300 K": [-80, -80, -51, null], "600 K": [-72, -72, -94, null], "900 K": [-51, -55, -102, null]}}, "conductivity_over_relaxation_time_1e18_per_ohm_m_s": {"300 K": [1.6, 2.2, 12, null], "600 K": [4.0, 4.3, 12, null], "900 K": [7.3, 7.5, 12, null]}, "conductivity_over_relaxation_time_by_axis_1e18_per_ohm_m_s": {"best conducting": {"300 K": [1.8, 2.4, 14, null], "600 K": [4.2, 4.6, 13, null], "900 K": [7.7, 8.0, 14, null]}, "second": {"300 K": [1.6, 2.3, 13, null], "600 K": [4.2, 4.6, 13, null], "900 K": [7.6, 7.9, 13, null]}, "third": {"300 K": [1.4, 1.8, 10, null], "600 K": [3.5, 3.8, 9.7, null], "900 K": [6.5, 6.7, 10, null]}}, "undoped_seebeck_coefficient_microvolt_per_K": {"300 K": -59, "600 K": -67, "900 K": -62}, "undoped_seebeck_coefficient_with_scattering_by_density_of_states_microvolt_per_K": {"300 K": -91, "600 K": -93, "900 K": -88}, "undoped_seebeck_coefficient_by_axis_microvolt_per_K": {"best conducting": {"300 K": -23, "600 K": -55, "900 K": -67}, "second": {"300 K": -75, "600 K": -75, "900 K": -68}, "third": {"300 K": -84, "600 K": -72, "900 K": -50}}, "undoped_conductivity_over_relaxation_time_1e18_per_ohm_m_s": {"300 K": 1.6, "600 K": 3.9, "900 K": 7.2}, "undoped_conductivity_over_relaxation_time_by_axis_1e18_per_ohm_m_s": {"best conducting": {"300 K": 1.7, "600 K": 4.2, "900 K": 7.7}, "second": {"300 K": 1.6, "600 K": 4.2, "900 K": 7.6}, "third": {"300 K": 1.4, "600 K": 3.5, "900 K": 6.5}}, "undoped_carriers_of_each_sign_per_cm3": {"300 K": 7.2e+18, "600 K": 2.1e+19, "900 K": 4.6e+19}, "fermi_level_above_the_conduction_band_bottom_eV": {"300 K": [0.03, 0.06, 0.21, null], "600 K": [0.05, 0.07, 0.2, null], "900 K": [0.07, 0.08, 0.18, null]}, "conductivity_mass_in_electron_masses": {"300 K": [0.19, 0.19, 0.23, null], "600 K": [0.21, 0.21, 0.24, null], "900 K": [0.24, 0.24, 0.26, null]}, "seebeck_mass_in_electron_masses": {"300 K": [0.32, 0.32, 0.37, null], "600 K": [0.35, 0.35, 0.39, null], "900 K": [0.39, 0.39, 0.41, null]}, "highest_power_factor_over_relaxation_time_1e10_W_per_m_K2_s": {"300 K": 3.8, "600 K": 11, "900 K": 20}, "doping_at_that_power_factor_per_cm3": {"300 K": 4e+19, "600 K": 1e+20, "900 K": 3e+20}, "seebeck_coefficient_at_that_power_factor_microvolt_per_K": {"300 K": -86, "600 K": -89, "900 K": -92}, "with_a_coefficient_of_at_least_100_microvolt_per_K": {"highest_power_factor_over_relaxation_time_1e10_W_per_m_K2_s": {"300 K": 3.6, "600 K": 11, "900 K": 20}, "doping_at_that_power_factor_per_cm3": {"300 K": 2e+19, "600 K": 9e+19, "900 K": 2e+20}, "seebeck_coefficient_at_that_power_factor_microvolt_per_K": {"300 K": -101, "600 K": -100, "900 K": -101}}, "overlap_of_these_bands_eV": 0.04}, "structure": {"cell": {"a": 12.838, "b": 5.965, "c": 5.95, "beta": 116.75}, "sites": [["Cu", "4c", 0.2498, 0, 0.2773], ["Hg", "2a", 0, 0.5035, 0], ["Ge", "2b", 0, 0.0315, 0.5], ["Te", "4c", 0.1416, 0.7773, 0.8699], ["Se", "4c", 0.134, 0.2424, 0.3976]], "relaxed_in": "r²SCAN+rVV10", "starting_structure": "a calculated one from the Open Quantum Materials Database"}, "ground_state": {"method": "r²SCAN+rVV10", "program": "dft", "energy_above_hull_meV_per_atom": 20, "magnetic_order": "none"}, "notes_on_the_results": {"notes": ["The undoped crystal's own electrons and holes change the coefficient by 10 μV/K or more up to 10¹⁹ per cm³ at 300 K, up to 10¹⁹ at 600 K and up to 10²⁰ at 900 K, and the second set's often at heavier doping and lower temperature too. Those values hang on the overlap, and on giving electrons and holes the same relaxation time. r²SCAN can close a real gap. HSE06 gives these bands a gap of 0.34 eV.", "The bands have an overlap of 0.04 eV, against a gap or overlap of under 0.05 eV without spin–orbit coupling. A narrow gap or an overlap can change much with the method, and these results with it.", "Within 0.3 eV of their bottom, the conduction bands have minima at the zone-boundary point k = (0.5, 0.5, −0.5) (2 valleys) and at Γ (one valley, 0.05 eV higher). Here k is in the reciprocal axes of the conventional cell. Valleys with a barrier of under 15 meV between them count as one.", "If the real crystal has a gap, even HSE06 may leave it too narrow or closed, since the structure was relaxed without one, which can move the bonds that set it.", "The undoped values hang on the overlap, and the coefficient above all on the assumption that electrons and holes have the same relaxation time.", "A null Seebeck coefficient at one doping is where the Fermi level would lie over 0.5 eV beyond the overlap, which wasn't calculated.", "The highest power factor is sought among the dopings of 10¹⁷ to 10²¹ per cm³ that give the coefficient the carriers' own sign, and leave the Fermi level within 0.5 eV of the overlap. At 300, 600 and 900 K its coefficient is under 100 μV/K in size, so the carriers' own conduction of heat would leave a poor thermoelectric."]}, "run_times": {"this_property": ["r²SCAN single point (8 atoms, 48 k-points): 11 s on 4 vCPUs (AMD EPYC).", "r²SCAN single point (8 atoms, 432 k-points): 17 s on 16 vCPUs (AMD EPYC).", "r²SCAN single point with band energies (8 atoms, 216 k-points, bands at 282 k-points): 35 s on 16 vCPUs (AMD EPYC).", "r²SCAN single point with band energies, 2 runs (8 atoms, 216 k-points): 27 s (bands at 5 k-points) and 29 s (bands at 15 k-points) on 4 vCPUs (AMD EPYC).", "r²SCAN+SOC single point with band energies, 4 runs (8 atoms, 245 k-points): from 58 s (bands at 58 k-points) to 2.0 min (bands at 251 k-points) on 16 vCPUs (AMD EPYC), summing to 5.9 min.", "BoltzTraP2, band interpolation and Boltzmann transport (8 atoms, 12 bands, 577 irreducible k-points): 24 s on 4 vCPUs (AMD EPYC).", "BoltzTraP2, band interpolation and search for valleys (8 atoms, 12 bands, 577 irreducible k-points): 21 s on 4 vCPUs (AMD EPYC).", "Together these used 1.9 vCPU-hours."]}}